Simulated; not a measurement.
{"formula": "LaInGeS4", "space_group": "P2_1", "property": "point defect", "of": {"defect": "N on S's site", "site": ["S", "2a", 0.0147, 0.2599, 0.7778]}, "method": {"name": "DD-RSH-CAM supercell at one k-point, with the atoms held where r²SCAN+rVV10 left them after a search in PBEsol, and corrected for its size", "program": "VASP 6.6.1, with our DFT code for the band gap and the permittivities, and pydefect 0.10.1 for the correction", "known_error": "Four deep acceptors' levels were 0.4 to 1.2 eV deeper than measured."}, "notes": ["Charges from +1 to −1 were calculated, in a supercell of 56 atoms whose images lie 11.3 Å apart. There, at one mean-value k-point, away from Γ, VASP relaxed 13 defect structures with PBEsol, and then, with r²SCAN+rVV10, the best at each charge that the defect held. A relaxation stops, often at its first step in the second functional, once it is predicted to gain under 4 meV more in the first or 8 meV in the second, and that gain is counted. One that runs out of steps may have up to 50 meV left. The size correction (after Kumagai and Oba) uses a static permittivity of 15.1 to 19.4 by axis. Of three sites it is on the one that is lowest at a charge of −1, by 0.15 and 0.36 eV in PBEsol. Its other charges were started only there, and on another site its levels may differ. Of the four sites that S has, only three were calculated.", "VASP then ran DD-RSH-CAM on four of the defect's structures and on the perfect cell, with the atoms held. Those are the states that were stable in r²SCAN or might become so, and the hybrid hasn't tested any other charge. The valence-band top is the perfect cell's highest level, moved by r²SCAN's step from its k-point to the true top, and the gap of 2.5 eV is DD-RSH-CAM's by our DFT code. DD-RSH-CAM's share of exact exchange falls from 100% at short range to 16% at long range, which is the inverse of the crystal's electronic permittivity, and is half way between at 0.4 Å.", "Only the nearest neighbours are listed, so longer bonds may be left out.", "The remaining notes are on the crystal's structure and ground state.", "The gap in r²SCAN+rVV10 is typically 20 to 30% too narrow, by our tests."], "caution": "Some of these results are doubtful; see the notes after them.", "values": {"host_band_gap_eV": 2.46, "stable_charges": [1, -1], "transition_levels": [{"charges": "+1/-1", "above_valence_band_eV": 1.1, "below_conduction_band_eV": 1.36}]}, "structure": {"cell": {"a": 6.658, "b": 6.712, "c": 8.517, "beta": 107.42}, "sites": [["La", "2a", 0.2355, 0, 0.0554], ["In", "2a", 0.2801, 0.0933, 0.5676], ["Ge", "2a", 0.2111, 0.5316, 0.8064], ["S", "2a", 0.0244, 0.2744, 0.2364], ["S", "2a", 0.0147, 0.2599, 0.7778], ["S", "2a", 0.4046, 0.5675, 0.0688], ["S", "2a", 0.4103, 0.5181, 0.6423]], "relaxed_in": "r²SCAN+rVV10", "starting_structure": "a calculated one from the Open Quantum Materials Database"}, "ground_state": {"method": "r²SCAN+rVV10", "program": "our DFT code", "energy_above_hull_meV_per_atom": 126, "magnetic_order": "none"}, "notes_on_the_results": {"notes": ["As the Fermi level rises through the gap, the defect's charge goes from +1 to −1. (+1/−1) lies 1.10 eV above the valence-band top and 1.36 eV below the conduction-band bottom. It takes more than one electron at once (negative U), and there the charge 0 lies 0.27 eV higher.", "Counting from the valence-band top, the study from r²SCAN+rVV10's energies, in HSE06's gap of 2.2 eV, has (+1/−1) at 0.86 eV. That puts (+1/−1) 1.31 eV below HSE06's conduction-band bottom.", "At a charge of −1, it has 1 Ge at 1.84 Å and 2 La at 2.37 to 2.42 Å, where S had 1 Ge at 2.21 Å and 2 La at 2.96 Å, and lies 0.8 Å off the site, and one In atom has moved 1.4 Å towards the defect's site. At a charge of +1, it has 1 Ge at 1.88 Å, 1 In at 2.17 Å and 2 La at 2.54 to 2.64 Å, where S had 1 Ge at 2.21 Å and 2 La at 2.96 Å, and lies 0.3 Å off the site, and one In atom has moved 3.1 Å off its site.", "At a charge of +1 at least one starting structure didn't settle, or rearranged the whole cell, and is left out. Much of the conduction-band bottom lies on La, whose 4f levels r²SCAN+rVV10 misplaces, so the defect's levels are less sure than usual.", "The remaining notes are on the crystal's structure and ground state.", "The crystal's relaxation moved far from the starting structure."]}, "run_times": {"this_property": ["Our DFT code, r²SCAN DFPT permittivity and Born charges with their ground state (14 atoms, 48 k-points, further k-points of its own for the field's response): 34 s on 16 vCPUs (AMD EPYC).", "Our DFT code, RPA@r²SCAN dielectric matrix at one q-point with its ground state (14 atoms, 2 k-points, 1,515 empty bands, 150 eV screening cutoff): 63 s on 16 vCPUs (Intel Xeon).", "Our DFT code, DD-RSH-CAM single point (14 atoms, 24 k-points): 2.5 min on 16 vCPUs (Intel Xeon).", "Our DFT code, DD-RSH-CAM's screened stand-in single point with band energies (14 atoms, 24 k-points, bands at 4 k-points): 2.7 min on 16 vCPUs (AMD EPYC).", "Our DFT code, r²SCAN single point (14 atoms, 24 k-points): 12 s on 4 vCPUs (AMD EPYC).", "Our DFT code, r²SCAN single point (14 atoms, 120 k-points): 12 s on 16 vCPUs (AMD EPYC).", "Our DFT code, r²SCAN single point with band energies, 2 runs (14 atoms, 24 k-points): 17 s (bands at 74 k-points) and 19 s (bands at 85 k-points) on 16 vCPUs (AMD EPYC).", "Our DFT code, r²SCAN single point with band energies (14 atoms, 60 k-points, bands at 4 k-points): 20 s on 4 vCPUs (AMD EPYC).", "Our DFT code, HSE06 single point with band energies (14 atoms, 24 k-points, bands at 4 k-points): 2.7 min on 16 vCPUs (AMD EPYC).", "Our DFT code, r²SCAN DFPT Γ-point phonons, permittivity and Born charges with their ground state (14 atoms, 48 k-points, further k-points of its own for the field's response): 83 s on 16 vCPUs (AMD EPYC).", "pydefect, finite-size charge corrections, 19 runs: 2 to 3 s each on 4 vCPUs, summing to 48 s.", "Its runs, timed or not, include those on the perfect crystal, and the semilocal search for the defect's structures."]}}